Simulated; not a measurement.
{"formula": "InAlN2", "space_group": "I-42d", "property": "point defect", "of": {"defect": "In on Al's site"}, "method": {"name": "HSE06 supercell at one k-point, with the atoms held where r²SCAN left them after a search in PBEsol, and corrected for its size", "program": "VASP 6.6.1, with our DFT code for the band gap and the permittivities, and pydefect 0.10.1 for the correction", "known_error": "This sort of defect wasn't checked systematically, but donors' levels deeper than 0.1 eV were 0.3 eV from measured ones on average, and anion vacancies' 0.5 eV."}, "notes": ["Charges from +2 to −2 were calculated, in a supercell of 80 atoms whose images lie 10.3 Å apart. There, at one mean-value k-point, away from Γ, VASP relaxed twelve defect structures with PBEsol, and then, with r²SCAN, the best at each charge that the defect held. A relaxation stops, often at its first step in the second functional, once it is predicted to gain under 4 meV more in the first or 8 meV in the second, and that gain is counted. One that runs out of steps may have up to 50 meV left. The size correction (after Kumagai and Oba) uses a static permittivity of 10.1 to 10.4 by axis.", "An electron that might trap itself beside it wasn't sought. Only the nearest neighbours are listed, so longer bonds may be left out.", "The remaining notes are on the crystal's structure and ground state.", "The gap in r²SCAN is typically 20 to 30% too narrow, by our tests."], "caution": "Some of these results are doubtful; see the notes after them.", "structure": {"cell": {"a": 4.707, "c": 9.184}, "sites": [["In", "4a", 0, 0, 0], ["Al", "4b", 0, 0, 0.5], ["N", "8d", 0.2985, 0.25, 0.125]], "relaxed_in": "r²SCAN", "starting_structure": "a calculated one from the Alexandria database"}, "values": {"host_band_gap_eV": 2.54, "stable_charges": [0], "transition_levels": []}, "ground_state": {"method": "r²SCAN", "program": "our DFT code", "energy_above_hull_meV_per_atom": 35, "magnetic_order": "none"}, "notes_on_the_results": {"notes": ["VASP then ran HSE06 on two of the defect's structures and on the perfect cell, with the atoms held. Those are the states that were stable in r²SCAN or might become so, and the hybrid hasn't tested any other charge. The valence-band top is the perfect cell's highest level, moved by r²SCAN's step from its k-point to the true top, and the gap of 2.5 eV is HSE06's by our DFT code.", "The defect is neutral at every Fermi level, with no level found in the gap. No positive state was found to be stable in the gap (though the crossing (+1/0) lies only 0.06 eV inside the valence band). No negative state was found to be stable in the gap.", "Counting from the valence-band top, the study from r²SCAN's energies, in the same gap, has no level in the gap.", "At a charge of 0, it has 4 N at 2.11 Å, where Al had 4 N at 1.90 Å.", "HSE06 often makes so wide a gap too narrow, by a few tenths of an eV or, in the widest, by over 2 eV, so levels may lie further from one edge or both than is given, and one just inside the true gap may be missed.", "The remaining notes are on the crystal's structure and ground state.", "Another structure of this formula, one from the Materials Project in space group Pna2_1, lies 22 meV per atom below the crystal."]}, "run_times": {"this_property": ["Our DFT code, r²SCAN single point (8 atoms, 5×5×5 k-mesh): 5 s on 4 vCPUs (AMD EPYC).", "Our DFT code, HSE06 single point (8 atoms, 5×5×5 k-mesh): 16 s on 16 vCPUs (AMD EPYC).", "Our DFT code, r²SCAN single point with band energies (8 atoms, 6×6×6 k-mesh, bands at 4 k-points): 7 s on 4 vCPUs (AMD EPYC).", "Our DFT code, r²SCAN DFPT Γ-point phonons, permittivity and Born charges with their ground state (8 atoms, 128 k-points, further k-points of its own for the field's response): 21 s on 16 vCPUs (AMD EPYC).", "pydefect, finite-size charge corrections, 15 runs: 2 to 3 s each on 4 vCPUs, summing to 31 s.", "Its runs, timed or not, include those on the perfect crystal, and the semilocal search for the defect's structures."]}}